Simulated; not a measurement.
{"formula": "In2S3", "space_group": "I4_1/amd", "property": "point defect", "of": {"defect": "Fe on In's site", "site": ["In", "16h", 0, 0.018, 0.6679]}, "method": {"name": "r²SCAN supercell at one k-point, searched from several starting structures in PBEsol, corrected for its size, and set against HSE06's band edges", "program": "VASP 6.6.1, with our DFT code for the band edges and the permittivity, and pydefect 0.10.1 for the correction", "known_error": "Twenty-nine levels of Ti to Cu, nearly all in tetrahedral semiconductors, were 0.2 eV from measured ones on average, but both in gaps of over 3.5 eV were 0.8 too high; formation energies were 0.5 eV off for Schottky and Frenkel pairs, nearly all in halides, and a like calculation of neutral oxygen vacancies was 0.8 eV off."}, "notes": ["The remaining notes are on the crystal's structure and ground state.", "The gap in r²SCAN is typically 20 to 30% too narrow, by our tests."], "structure": {"origin_choice": 2, "cell": {"a": 7.678, "c": 32.653}, "sites": [["In", "8c", 0, 0, 0], ["In", "8e", 0, 0.25, 0.2045], ["In", "16h", 0, 0.018, 0.6679], ["S", "16h", 0, 0.0066, 0.7493], ["S", "16h", 0, 0.0118, 0.0778], ["S", "16h", 0, 0.0217, 0.4129]], "relaxed_in": "r²SCAN", "starting_structure": "a measured one from the Crystallography Open Database"}, "values": {"host_band_gap_eV": 1.87, "stable_charges": null, "transition_levels": [{"charges": "+3/+2", "above_valence_band_eV": null, "below_conduction_band_eV": null}, {"charges": "+2/+1", "above_valence_band_eV": null, "below_conduction_band_eV": null}, {"charges": "+1/0", "above_valence_band_eV": null, "below_conduction_band_eV": null}, {"charges": "0/-1", "above_valence_band_eV": 1.54, "below_conduction_band_eV": 0.32}], "formation_energy_with_fermi_level_at_valence_band_top_eV": {"+3": null, "+2": 0.1, "+1": 0.17, "0": 0.67, "-1": 2.21}, "formation_energy_with_fermi_level_in_mid_gap_eV": 0.67, "growth_for_these_energies": {"favours_the_defect": "most", "chemical_potentials_from_elements_at_0_K_eV": {"Fe": -0.79, "In": -1.34}, "in_equilibrium_with": ["solid Fe₄S₅ from Alexandria", "solid FeS₂ from the Materials Project"]}, "unpaired_electrons": {"+3": null, "+2": null, "+1": null, "0": 5, "-1": 4}, "capture_of_a_carrier": {"charge_before": 1, "captures": "electron", "zero_phonon_line_eV": 1.37, "relaxation_energy_eV": 0.5, "mean_phonon_energy_meV": 30, "huang_rhys_factor": 16.8, "classical_barrier_to_nonradiative_capture_eV": 0.38, "emission_peak_if_radiative_eV": 0.87, "emission_width_at_300_K_eV": 0.4}}, "ground_state": {"method": "r²SCAN", "program": "our DFT code", "energy_above_hull_meV_per_atom": 0, "magnetic_order": "none"}, "notes_on_the_results": {"notes": ["Charges from +3 to −3 were calculated, in a supercell of 80 atoms whose images lie 10.9 Å apart. There, at one mean-value k-point, away from Γ, VASP relaxed about 38 defect structures with PBEsol, and then, with r²SCAN, the best at each charge that the defect held. A relaxation stops, often at its first step in the second functional, once it is predicted to gain under 4 meV more in the first or 8 meV in the second, and that gain is counted. One that runs out of steps may have up to 50 meV left. The size correction (after Kumagai and Oba) uses a static permittivity of 12.2 to 12.8 by axis. Of three sites it is on the one that is lowest at a charge of −1, by 0.30 and 1.84 eV in PBEsol. Its other charges were started only there, and on another site its levels may differ.", "Aligned by the mean electrostatic potential, HSE06's valence-band top lies 0.39 eV below r²SCAN's, and its conduction-band bottom 0.08 eV above r²SCAN's, whose gap is 1.40 eV with the supercell's settings. Unless it is said below, a deep level stays put while those edges move, so its depth changes by that edge's shift.", "At a charge of −1, with four unpaired electrons and 92% of the atoms' spin on one Fe, it has 6 S at 2.47 to 2.63 Å, where In had 6 S at 2.56 to 2.71 Å. At a charge of 0, with five unpaired electrons and 85% of the atoms' spin on one Fe, it has 6 S at 2.33 to 2.71 Å, where In had 6 S at 2.56 to 2.71 Å. At a charge of +1, with four unpaired electrons and 88% of the atoms' spin on one Fe, it has 6 S at 2.22 to 2.61 Å, where In had 6 S at 2.56 to 2.71 Å. At a charge of +2, with three unpaired electrons and 90% of the atoms' spin on one Fe, it has 6 S at 2.28 to 2.65 Å, where In had 6 S at 2.56 to 2.71 Å, and lies 0.5 Å off the site, and 2 S atoms have moved 0.8 Å towards the defect's site, and two S have formed a bond of 2.08 Å. At a charge of +3, with two unpaired electrons and 86% of the atoms' spin on one Fe, it has 6 S at 2.27 to 2.43 Å, where In had 6 S at 2.56 to 2.71 Å, and lies 0.5 Å off the site, and 2 S atoms have moved 0.8 Å towards the defect's site, and two S have formed a bond of 2.08 Å.", "At a charge of +1 the defect can capture an electron from the conduction-band bottom, which frees 1.37 eV. The atoms then move, by 3.1 amu^½ Å in mass-weighted distance, and give 0.50 eV to phonons, so the emission peaks at 0.87 eV. Of that relaxation, 0.11 eV is the correction for the cell's size, mostly for the ions' polarisation beyond it. The motion and its forces are only those within the cell. By the forces that set off that motion, the phonons' mean energy is 30 meV, and so the Huang–Rhys factor is 17. That makes the band 0.29 eV wide at half its height in the cold, and 0.40 eV at 300 K. The two states' parabolas cross 0.38 eV up, which is the classical barrier to capture without light. Any error in HSE06's gap passes into these energies. Stiff modes rule the phonons' mean energy, so the Huang–Rhys factor is a lower bound. This isn't the light of a transition within Fe's own d or f shells, which wasn't calculated. In our tests in GaN, this method's emission peaks were 0.15 to 0.9 eV too low.", "Where Fe has a partly filled d or f shell, its levels are less sure, since r²SCAN misplaces such a shell. The spin isn't settled, since with one unpaired electron the charge of +2 lies only about 0.10 eV higher than with three; and with two unpaired electrons the charge of +1 lies only about 0.10 eV higher than with four.", "By this method, the last hole at a charge of +3 and +2 is bound hardly more deeply, if at all, than one that traps itself in the perfect crystal, which gains 0.33 eV with its self-interaction avoided. So it may belong or pass to the host, and those charges may not be stable. The charge +2 came out stable by no more than this method's error, so it may not be stable at all. Only the nearest neighbours are listed, so longer bonds may be left out.", "With two or more holes, this defect may have a lower structure than the search found, since the atoms around it can then bond or move in more ways than were tried. So the values that this is likeliest to change aren't given, and the others are for the structures that were found."]}, "run_times": {"this_property": ["Our DFT code, r²SCAN single point (40 atoms, 9 k-points): 25 s on 4 vCPUs (Intel Xeon Platinum 8259CL).", "Our DFT code, HSE06 single point with band energies (40 atoms, 9 k-points, bands at 1 k-point): 75 s on 32 vCPUs (AMD EPYC).", "Our DFT code, r²SCAN single point with band energies (40 atoms, 25 k-points, bands at 4 k-points): 55 s on 4 vCPUs (Intel Xeon Platinum 8259CL).", "Our DFT code, r²SCAN DFPT Γ-point phonons, permittivity and Born charges with their ground state (40 atoms, 25 k-points, further k-points of its own for the field's response): 10 s on one H100 GPU.", "pydefect, finite-size charge corrections, 44 runs: 2 to 3 s each on 4 vCPUs (AMD EPYC), summing to 2.1 min.", "Its runs, timed or not, include those on the perfect crystal, and any on an element, but not those behind its hull of competing phases."]}}